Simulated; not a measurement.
{"formula": "Cr3Fe", "space_group": "Pm-3n", "property": "magnetic moments under pressure", "method": {"name": "r²SCAN, from cells of slightly less and more volume with the shape and atoms relaxed, at 0 K", "program": "dft", "known_error": "In our tests of r²SCAN on three strongly magnetic metals, the net moment's fall with pressure was within 12% of the measured one in two of them, but three times too small in YFe₂, and in 29 crystals whose d ln m/d ln V was 1 or more, another meta-GGA found no magnetic order in half, and typically differed by a factor of two in the rest."}, "notes": ["r²SCAN can give V, Cr or Mn moments that are too large, or that the real metal lacks, and may then make it far too soft. In one test, on ten metals in which a third or more of the atoms were of those elements and had at least 1 μB, three bulk moduli were 24 to 43% below the measured ones, and the rest within 18%.", "The remaining notes are on the crystal's structure and ground state.", "r²SCAN can give a metal moments that are too large, or that the real one lacks, and can choose the wrong order."], "caution": "The crystal's structure or ground state is in some doubt; see the notes after the results.", "structure": {"cell": {"a": 4.588}, "sites": [["Cr", "6c", 0.25, 0, 0.5], ["Fe", "2a", 0, 0, 0]], "relaxed_in": "r²SCAN", "starting_structure": "a calculated one from the Alexandria database"}, "values": {"log_moment_slope_with_log_volume": 3.17, "hydrostatic_bulk_modulus_GPa": 99.9}, "ground_state": {"method": "r²SCAN", "program": "dft", "energy_above_hull_meV_per_atom": 302, "magnetic_order": "ferrimagnetic", "kind_of_order_is_decided_in_this_method": false}, "notes_on_the_results": {"notes": ["With 2% less and more volume (steps of 0.02 in ln V), and the shape and atoms relaxed, in the same magnetic order, the pressure changes by +2.15 and −1.85 GPa, which is a bulk modulus of 99.9 GPa.", "The integral of the spin density's size, which is 2.09 μB per atom, changes by −6.44% when squeezed and by +6.26% when stretched, so d ln m/d ln V is 3.17. The net moment changes by −0.056 and +0.061 μB per formula unit.", "The remaining notes are on the crystal's structure and ground state.", "Another structure of this formula, one from Alexandria in space group Cmmm, lies 127 meV per atom below the crystal.", "The magnetic order is undecided, since the lowest states are too close to rank with confidence.", "In its magnetic order, a distortion shifts atoms by up to 0.07 Å, which is averaged out in the structure that is given."]}, "run_times": {"this_property": ["r²SCAN relaxation in a fixed cell, 5 runs (8 atoms, 1,024 k-points, spin-polarised): from 23 s (1 step) to 63 s (5 steps) on 16 vCPUs (Intel Xeon), summing to 3.3 min."]}}